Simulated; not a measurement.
{"material": "amorphous SiO₂/largely crystalline HfO₂ with an oxide layer of 50% Lu and 50% Yb", "family": "dipole layers between amorphous silica and largely crystalline hafnia", "design": {"dopant": "Lu", "codopant": "Yb", "share": 50}, "added_cations_1e14_per_cm2": {"Lu": 3.63, "Yb": 3.63}, "method": "Learned potentials made this structure. NEP89 quenched the two films, and PET-MAD relaxed them, and then, with every mass set to 25 u, melted the middle of the stack at 5000 K, held it at 3200 K for 4.5 ps, cooled it to 1400 K in 9 ps and then to 100 K, and relaxed it. r²SCAN in VASP at 420 eV (PAW, Γ point, dipole correction) then relaxed it for up to 12 steps, towards 0.12 eV/Å. Atoms tagged 0 stayed where the potentials put them, and those tagged 2 moved as one body. A threshold shift is the vacuum step of a blank, which is the same stack with a layer of HfO₂, less this stack's. The learned potential is poor for open 4f shells, so it melted Lu in place of Yb, and only the DFT relaxation tells the two apart. There Yb is trivalent, with its 4f electrons held in the core, so their levels are left out of the gap. Our DFT code has no PAW file of Eu, Gd or Yb with 4f in the core, so VASP calculated these cells. The undoped ones are our DFT code's.", "check_against_measurements": "This method missed its check: for six elements, differences between mean shifts were 0.32 V off, where 0.25 was allowed and predicting no change gives 0.44. That supports a large change's direction, and not its size. The other quantities are unchecked. No measured shift was compared for Lu. No measured shift was compared for Yb.", "limits": "There is no silicon channel, gate metal or fixed charge, and the layer was put at the interface by hand. The potentials have no explicit long-range electrostatics. PET-MAD's energies favour large dipoles more than r²SCAN's do, so it probably exaggerates differences between layers. The slab's free faces can set its gap. The melt's height is fixed by an assumed volume for each oxide, which the added thickness mostly repeats.", "note": "This is one small glass. Its step scatters from glass to glass by 0.6 to 1.2 V, depending on the layer, so only the mean of many is a prediction. A state's shares are of its weight inside VASP's PAW spheres, and another division would give other shares.", "zero_of_the_shifts": "The blank only adds HfO₂ to HfO₂, which should shift nothing, yet its vacuum step lies 0.26 ± 0.05 V from that of the stack with no layer, for an unknown cause. So the zero of these shifts is unsure by about that much, and those from the blank were mostly more negative than the measured ones.", "threshold_shift_of_all_cells_V": {"mean": -0.288, "standard_error": 0.083, "cells": 128, "mean_from_the_stack_with_no_layer": -0.023}, "r2SCAN": {"vacuum_step_hafnia_less_silica_eV": -0.902, "slab_gap_eV": 4.19, "highest_filled_state_shares": {"O": 0.78, "Si": 0.0, "Hf": 0.0, "Lu": 0.02, "Yb": 0.2}, "lowest_empty_state_shares": {"O": 0.18, "Si": 0.0, "Hf": 0.69, "Lu": 0.09, "Yb": 0.04}, "threshold_shift_V": -0.742, "largest_force_left_eV_per_angstrom": 0.225, "dopants": {"Lu": {"effective_coordination_number": 4.81, "oxygen_bond_angstrom": 2.173, "share_of_its_oxygens_on_Si": 0.29, "share_of_its_oxygens_on_Hf": 0.47}, "Yb": {"effective_coordination_number": 4.62, "oxygen_bond_angstrom": 2.159, "share_of_its_oxygens_on_Si": 0.24, "share_of_its_oxygens_on_Hf": 0.47}}, "Si_O_Si_bridges": 46, "oxygens_on_one_Si": 4, "O_O_bonds": 0}, "structure_from_the_learned_potentials": {"cell_angstrom": [10.5, 10.5, 29.0], "elements": "O Si Si O O Si Si O O Si O O Si O O O O O Si O O O O O O O O O Si O O Si O O O Si Si O O O Si O O O Si O O Si O O Si Si Si O Si O O O O Si O O Si Si Si O Si Si O O O O O O Hf O Hf Hf O O O O Hf Hf O Hf O O O O O O Hf Hf O O Hf Hf O O Hf O O Hf Hf O O O O Hf Hf O O Hf O O Hf O O O O O Hf O O Hf O Hf O Hf O O O O Hf O O O Hf O O O O Hf Lu Yb Lu Lu O Yb O Lu O O O O O Yb O O O O O Yb", "tags": "01110100000101101000111101010101000000001111011110100011100101011101100111221122212122111222121122112212222111121121112212121211122222121122112111111111111111111111", "positions_angstrom": [[0.079, 10.281, 7.628], [7.396, 2.994, 11.693], [6.943, 5.67, 10.738], [1.075, 3.6, 9.797], [1.404, 2.57, 7.424], [6.578, 3.254, 9.035], [5.028, 10.358, 6.992], [2.867, 2.865, 5.314], [10.083, 4.404, 7.648], [9.795, 4.608, 6.036], [2.537, 8.238, 8.396], [7.632, 2.591, 10.112], [1.362, 2.436, 5.803], [8.839, 8.579, 11.966], [4.774, 0.542, 11.028], [9.0, 10.304, 5.469], [7.785, 6.968, 10.29], [5.268, 10.115, 8.571], [1.043, 3.939, 8.224], [8.203, 4.44, 5.685], [8.639, 9.19, 9.233], [8.041, 2.093, 12.844], [2.146, 0.569, 10.899], [0.664, 8.988, 9.988], [4.459, 1.349, 6.689], [0.793, 0.848, 14.947], [0.972, 0.906, 5.412], [5.602, 6.23, 11.456], [0.024, 10.211, 5.99], [1.553, 4.91, 12.036], [4.045, 9.175, 6.459], [4.593, 2.199, 10.871], [6.815, 3.069, 7.468], [0.403, 8.743, 5.469], [2.076, 5.134, 7.829], [9.358, 0.05, 8.68], [3.682, 5.298, 8.051], [0.218, 3.483, 5.276], [10.279, 6.094, 5.586], [7.656, 1.917, 5.349], [4.265, 6.804, 10.755], [0.588, 7.313, 12.614], [7.658, 4.615, 11.764], [3.24, 2.97, 11.233], [0.621, 7.326, 6.209], [3.893, 5.678, 9.625], [6.689, 9.454, 10.845], [5.252, 9.737, 10.13], [3.927, 1.084, 13.763], [2.228, 7.192, 5.999], [10.178, 8.642, 12.872], [4.264, 2.882, 6.16], [7.805, 0.562, 6.214], [8.265, 0.832, 7.759], [0.741, 10.426, 10.707], [5.142, 2.57, 9.404], [6.58, 4.844, 9.382], [6.435, 10.212, 6.21], [4.238, 3.925, 7.417], [1.552, 6.451, 11.647], [4.31, 6.599, 7.297], [1.133, 6.552, 10.082], [3.308, 7.849, 7.008], [1.645, 3.452, 11.319], [1.128, 7.793, 9.046], [10.028, 0.766, 9.976], [7.058, 3.302, 5.897], [8.018, 8.545, 10.581], [3.076, 6.971, 11.826], [5.545, 3.432, 5.28], [0.199, 7.421, 7.794], [0.869, 2.54, 12.351], [9.734, 5.419, 18.147], [0.401, 10.004, 12.303], [4.112, 3.761, 22.198], [0.231, 3.764, 23.673], [5.771, 8.96, 19.54], [2.974, 7.244, 18.072], [5.528, 5.516, 21.716], [2.998, 5.511, 21.91], [2.672, 0.26, 23.721], [4.531, 1.991, 17.996], [6.776, 2.01, 23.299], [0.602, 5.462, 19.64], [8.25, 5.512, 21.911], [6.777, 9.01, 23.299], [6.913, 0.223, 19.597], [9.833, 3.76, 15.74], [1.796, 7.363, 16.298], [7.922, 7.26, 23.723], [5.481, 3.764, 23.671], [5.525, 2.014, 21.713], [3.138, 3.793, 18.271], [1.527, 9.009, 23.3], [9.623, 0.276, 20.014], [9.65, 3.742, 20.097], [1.527, 5.51, 23.301], [4.114, 7.262, 22.2], [9.621, 7.354, 19.94], [6.28, 2.014, 15.008], [1.527, 2.01, 23.299], [0.231, 0.264, 23.672], [4.426, 8.902, 18.068], [9.364, 3.761, 22.199], [9.363, 7.263, 22.199], [0.23, 7.266, 23.675], [0.276, 2.015, 21.715], [8.981, 7.105, 16.338], [1.686, 0.248, 19.944], [8.354, 7.136, 18.281], [5.682, 5.546, 19.572], [2.999, 9.01, 21.911], [7.395, 8.949, 17.792], [8.363, 3.777, 18.516], [7.922, 0.26, 23.722], [1.969, 1.982, 18.19], [8.463, 0.333, 18.202], [4.406, 3.751, 19.978], [2.672, 7.258, 23.723], [2.998, 2.013, 21.91], [6.871, 7.266, 19.739], [8.249, 9.012, 21.911], [3.172, 0.219, 18.424], [2.673, 3.76, 23.724], [1.746, 5.31, 17.853], [9.363, 0.262, 22.198], [4.457, 0.272, 20.05], [5.84, 2.002, 19.563], [9.872, 2.092, 18.051], [4.112, 0.262, 22.198], [5.48, 0.266, 23.672], [0.278, 5.516, 21.716], [8.249, 2.012, 21.909], [5.48, 7.264, 23.674], [0.519, 9.063, 19.596], [0.277, 9.014, 21.715], [1.714, 3.781, 19.864], [10.008, 9.376, 17.828], [6.778, 5.51, 23.3], [5.528, 9.014, 21.716], [4.368, 7.228, 20.054], [4.306, 5.561, 18.036], [7.923, 3.76, 23.723], [0.589, 1.99, 19.688], [8.35, 2.225, 15.0], [0.909, 2.388, 16.307], [1.929, 0.96, 13.106], [1.059, 9.428, 16.135], [1.662, 7.206, 19.637], [4.267, 1.829, 15.741], [8.6, 0.475, 16.137], [0.171, 5.821, 16.23], [9.999, 8.804, 14.449], [4.492, 8.325, 10.241], [7.314, 2.137, 17.981], [5.756, 2.714, 11.923], [6.922, 3.758, 19.917], [8.074, 9.001, 15.534], [2.852, 3.366, 16.205], [2.935, 0.247, 16.405], [6.689, 9.551, 14.181], [1.953, 9.111, 18.131], [7.198, 5.434, 18.055], [5.964, 0.715, 13.306]]}, "structure_after_r2SCAN": {"cell_angstrom": [10.5, 10.5, 29.0], "elements": "O Si Si O O Si Si O O Si O O Si O O O O O Si O O O O O O O O O Si O O Si O O O Si Si O O O Si O O O Si O O Si O O Si Si Si O Si O O O O Si O O Si Si Si O Si Si O O O O O O Hf O Hf Hf O O O O Hf Hf O Hf O O O O O O Hf Hf O O Hf Hf O O Hf O O Hf Hf O O O O Hf Hf O O Hf O O Hf O O O O O Hf O O Hf O Hf O Hf O O O O Hf O O O Hf O O O O Hf Lu Yb Lu Lu O Yb O Lu O O O O O Yb O O O O O Yb", "tags": "01110100000101101000111101010101000000001111011110100011100101011101100111221122212122111222121122112212222111121121112212121211122222121122112111111111111111111111", "positions_angstrom": [[0.079, 10.281, 7.628], [7.381, 2.982, 11.69], [6.939, 5.66, 10.741], [1.055, 3.6, 9.794], [1.404, 2.57, 7.424], [6.567, 3.245, 9.034], [5.028, 10.358, 6.992], [2.867, 2.865, 5.314], [10.083, 4.404, 7.648], [9.795, 4.608, 6.036], [2.537, 8.238, 8.396], [7.62, 2.574, 10.108], [1.362, 2.436, 5.803], [8.831, 8.57, 11.947], [4.769, 0.538, 11.013], [9.0, 10.304, 5.469], [7.775, 6.959, 10.28], [5.268, 10.115, 8.571], [1.043, 3.939, 8.224], [8.203, 4.44, 5.685], [8.641, 9.184, 9.221], [8.004, 2.062, 12.837], [2.153, 0.553, 10.9], [0.66, 8.987, 9.976], [4.459, 1.349, 6.689], [0.729, 0.832, 14.888], [0.972, 0.906, 5.412], [5.601, 6.22, 11.465], [0.024, 10.211, 5.99], [1.559, 4.899, 12.03], [4.045, 9.175, 6.459], [4.572, 2.192, 10.855], [6.815, 3.069, 7.468], [0.403, 8.743, 5.469], [2.076, 5.134, 7.829], [9.358, 0.05, 8.68], [3.682, 5.298, 8.051], [0.218, 3.483, 5.276], [10.279, 6.094, 5.586], [7.656, 1.917, 5.349], [4.266, 6.798, 10.763], [0.57, 7.298, 12.6], [7.659, 4.602, 11.764], [3.222, 2.969, 11.205], [0.621, 7.326, 6.209], [3.89, 5.678, 9.626], [6.692, 9.458, 10.827], [5.249, 9.731, 10.126], [3.89, 1.061, 13.706], [2.228, 7.192, 5.999], [10.163, 8.628, 12.854], [4.264, 2.882, 6.16], [7.805, 0.562, 6.214], [8.265, 0.832, 7.759], [0.744, 10.419, 10.698], [5.13, 2.56, 9.387], [6.576, 4.835, 9.383], [6.435, 10.212, 6.21], [4.238, 3.925, 7.417], [1.549, 6.44, 11.644], [4.31, 6.599, 7.297], [1.135, 6.547, 10.078], [3.308, 7.849, 7.008], [1.634, 3.442, 11.31], [1.129, 7.789, 9.047], [10.027, 0.761, 9.979], [7.058, 3.302, 5.897], [8.011, 8.536, 10.563], [3.067, 6.977, 11.824], [5.545, 3.432, 5.28], [0.199, 7.421, 7.794], [0.86, 2.515, 12.332], [9.607, 5.421, 18.07], [0.401, 9.982, 12.292], [4.015, 3.757, 22.077], [0.133, 3.76, 23.552], [5.678, 8.958, 19.434], [2.872, 7.232, 17.996], [5.43, 5.512, 21.594], [2.901, 5.507, 21.789], [2.575, 0.256, 23.6], [4.432, 1.98, 17.91], [6.678, 2.006, 23.178], [0.499, 5.435, 19.54], [8.152, 5.507, 21.79], [6.679, 9.005, 23.178], [6.805, 0.22, 19.48], [9.737, 3.78, 15.681], [1.669, 7.362, 16.248], [7.824, 7.255, 23.601], [5.384, 3.76, 23.55], [5.428, 2.01, 21.592], [3.027, 3.78, 18.179], [1.43, 9.004, 23.179], [9.517, 0.274, 19.906], [9.549, 3.733, 19.99], [1.429, 5.506, 23.18], [4.016, 7.257, 22.079], [9.505, 7.373, 19.83], [6.2, 1.982, 14.928], [1.429, 2.006, 23.178], [0.134, 0.26, 23.551], [4.33, 8.89, 17.983], [9.266, 3.757, 22.078], [9.266, 7.258, 22.078], [0.133, 7.261, 23.554], [0.179, 2.01, 21.594], [8.859, 7.076, 16.269], [1.575, 0.243, 19.842], [8.227, 7.107, 18.213], [5.565, 5.533, 19.467], [2.902, 9.006, 21.79], [7.319, 8.939, 17.719], [8.253, 3.776, 18.433], [7.825, 0.255, 23.6], [1.871, 1.964, 18.099], [8.366, 0.334, 18.116], [4.301, 3.74, 19.87], [2.574, 7.254, 23.602], [2.901, 2.008, 21.788], [6.746, 7.25, 19.635], [8.151, 9.007, 21.79], [3.071, 0.208, 18.345], [2.575, 3.756, 23.603], [1.622, 5.274, 17.757], [9.265, 0.258, 22.076], [4.358, 0.268, 19.947], [5.743, 1.998, 19.464], [9.768, 2.099, 17.946], [4.014, 0.257, 22.077], [5.383, 0.261, 23.55], [0.18, 5.511, 21.595], [8.151, 2.008, 21.788], [5.383, 7.26, 23.553], [0.419, 9.057, 19.491], [0.18, 9.01, 21.594], [1.612, 3.763, 19.76], [9.939, 9.419, 17.713], [6.68, 5.506, 23.179], [5.43, 9.01, 21.595], [4.251, 7.216, 19.943], [4.181, 5.542, 17.953], [7.825, 3.756, 23.602], [0.487, 1.978, 19.58], [8.242, 2.222, 14.996], [0.82, 2.386, 16.224], [1.9, 0.935, 13.1], [0.997, 9.42, 16.092], [1.533, 7.181, 19.522], [4.193, 1.819, 15.684], [8.48, 0.462, 16.057], [0.053, 5.813, 16.179], [9.958, 8.781, 14.429], [4.501, 8.315, 10.242], [7.218, 2.132, 17.889], [5.737, 2.72, 11.9], [6.814, 3.75, 19.815], [8.001, 8.973, 15.484], [2.758, 3.34, 16.117], [2.859, 0.224, 16.328], [6.634, 9.489, 14.097], [1.877, 9.095, 18.066], [7.076, 5.414, 17.966], [5.918, 0.676, 13.247]]}, "run_times": ["melt and quench of 2 cells with the learned potential PET-MAD, 64 runs (164 atoms): 2,031 to 5,452 s each on 4 vCPUs (AMD EPYC, Intel Xeon).", "r²SCAN relaxation in VASP, 128 runs (164 atoms): 2,058 to 8,592 s each on 16 vCPUs (AMD EPYC, Intel Xeon).", "HSE06 single point in VASP, 4 runs (164 atoms): 1,301 to 2,022 s each on 16 vCPUs (AMD EPYC, Intel Xeon)."]}